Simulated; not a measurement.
{"series": "Crystals in P-62m with 3 Ga, 3 Zr and 1+2 X in the primitive cell: Hall coefficients", "what_changes": "the element X, and at times its site or the structure's type", "about": "These values are gathered from the members' own records, and the series may have further members that aren't given here. A pair of members is compared in the methods that have both. The methods disagree on it if two put it in opposite orders, each by more than any stated margin, and it's otherwise too close to tell if one is within that margin. Signs are counted likewise. A percentage is null where the mean size is within the margin. Agreement between methods doesn't show that they're right.", "quantities": [{"quantity": "the mean weak-field Hall coefficient at 295 K, for equal mean free paths, in 1e-10 m³/C", "methods_and_checks": ["Plane-wave PAW DFT, on perfect crystals at zero pressure, some of which may really be disordered, or stable only at another pressure or temperature. The main method is r²SCAN. Every method takes the main one's 0 K lattice. The transport is semiclassical, and the scattering isn't calculated: all states are assumed to have equal paths. The mean is a third of the Hall tensor's trace, and is negative for electrons. Our Hall coefficients missed their lab check, which was fixed beforehand for equal paths. In 15 nonmagnetic compounds at room temperature, two of them silicides and none an aluminide, the main method's differed from the measured ones by a median 59%, with one sign wrong, and 5 of 14 elements' signs were wrong too. For equal times the compounds' differed by 57%, with no sign wrong. With the phonons' own scattering they differed by 39%, with no sign wrong, in the 14 that gave a value. Most of the measurements are of films or were read off figures, and three doubtful ones were left out. Other studies of three of our worst misses, which we looked for only afterwards, differ from those used by up to tenfold and lie nearer to ours, so these figures may overstate our errors up to twofold."], "members": [{"member": "ZrNiGa (P-62m)", "note": "In HSE06 the program warned of a possible lower state, with a gap or unpaired spins, though true metals can get that warning too. None was searched for. In r²SCAN its ρλ differs 25-fold between directions, so a polycrystal's Hall coefficient can lie far from this mean. In r²SCAN, LAK, HSE06 and r²SCAN with spin–orbit coupling it conducts so poorly in some direction that the Hall components with the current or the Hall voltage along it, and so their mean, may be numerically unsure.", "r²SCAN": 14.9, "PBEsol": 16.6, "LAK": 11.3, "HSE06": 16.0, "r²SCAN with spin–orbit coupling": 15.6}, {"member": "ZrRhGa (P-62m)", "note": "In HSE06 the program warned of a possible lower state, with a gap or unpaired spins, though true metals can get that warning too. None was searched for. In r²SCAN its bands' parts of the mean Hall coefficient for equal paths nearly cancel, so unequal scattering could change even its sign. In r²SCAN its ρλ differs 2.5-fold between directions, so a polycrystal's Hall coefficient can lie far from this mean.", "r²SCAN": 0.883, "PBEsol": 0.084, "LAK": 1.33, "HSE06": 1.53, "r²SCAN with spin–orbit coupling": 0.954}, {"member": "ZrPtGa (P-62m)", "note": "In HSE06 the program warned of a possible lower state, with a gap or unpaired spins, though true metals can get that warning too. None was searched for. In r²SCAN its ρλ differs 43-fold between directions, so a polycrystal's Hall coefficient can lie far from this mean. In r²SCAN, PBEsol, LAK, HSE06 and r²SCAN with spin–orbit coupling it conducts so poorly in some direction that the Hall components with the current or the Hall voltage along it, and so their mean, may be numerically unsure.", "r²SCAN": -6.23, "PBEsol": -2.96, "LAK": -6.93, "HSE06": -7.05, "r²SCAN with spin–orbit coupling": -3.89}], "agreement": {"margin": 0.05, "all methods": {"on_each_member's_sign": {"agree": 3, "disagree": 0}, "on_each_pair's_order": {"agree": 3, "disagree": 0}}, "PBEsol against r²SCAN": {"on_each_member's_sign": {"agree": 3, "disagree": 0}, "on_each_pair's_order": {"agree": 3, "disagree": 0}, "mean_difference": 1.39, "mean_absolute_difference_as_percent_of_the_mean_size": 26.2, "mean_absolute_difference_in_changes_between_members_as_percent_of_their_mean_size": 19.3}, "LAK against r²SCAN": {"on_each_member's_sign": {"agree": 3, "disagree": 0}, "on_each_pair's_order": {"agree": 3, "disagree": 0}, "mean_difference": -1.28, "mean_absolute_difference_as_percent_of_the_mean_size": 21.6, "mean_absolute_difference_in_changes_between_members_as_percent_of_their_mean_size": 19.2}, "HSE06 against r²SCAN": {"on_each_member's_sign": {"agree": 3, "disagree": 0}, "on_each_pair's_order": {"agree": 3, "disagree": 0}, "mean_difference": 0.309, "mean_absolute_difference_as_percent_of_the_mean_size": 11.7, "mean_absolute_difference_in_changes_between_members_as_percent_of_their_mean_size": 9.1}, "r²SCAN with spin–orbit coupling against r²SCAN": {"on_each_member's_sign": {"agree": 3, "disagree": 0}, "on_each_pair's_order": {"agree": 3, "disagree": 0}, "mean_difference": 1.04, "mean_absolute_difference_as_percent_of_the_mean_size": 14.1, "mean_absolute_difference_in_changes_between_members_as_percent_of_their_mean_size": 10.7}}}, {"quantity": "the mean weak-field Hall coefficient at 295 K, for equal relaxation times, in 1e-10 m³/C", "methods_and_checks": ["Plane-wave PAW DFT, on perfect crystals at zero pressure, some of which may really be disordered, or stable only at another pressure or temperature. The main method is r²SCAN. Every method takes the main one's 0 K lattice. The transport is semiclassical, and the scattering isn't calculated: all states are assumed to have equal times. The mean is a third of the Hall tensor's trace, and is negative for electrons. Our Hall coefficients missed their lab check, which was fixed beforehand for equal paths. In 15 nonmagnetic compounds at room temperature, two of them silicides and none an aluminide, the main method's differed from the measured ones by a median 59%, with one sign wrong, and 5 of 14 elements' signs were wrong too. For equal times the compounds' differed by 57%, with no sign wrong. With the phonons' own scattering they differed by 39%, with no sign wrong, in the 14 that gave a value. Most of the measurements are of films or were read off figures, and three doubtful ones were left out. Other studies of three of our worst misses, which we looked for only afterwards, differ from those used by up to tenfold and lie nearer to ours, so these figures may overstate our errors up to twofold."], "members": [{"member": "ZrNiGa (P-62m)", "note": "In HSE06 the program warned of a possible lower state, with a gap or unpaired spins, though true metals can get that warning too. None was searched for. In r²SCAN its ρλ differs 25-fold between directions, so a polycrystal's Hall coefficient can lie far from this mean. In r²SCAN, LAK, HSE06 and r²SCAN with spin–orbit coupling it conducts so poorly in some direction that the Hall components with the current or the Hall voltage along it, and so their mean, may be numerically unsure.", "r²SCAN": 6.92, "PBEsol": 7.96, "LAK": 5.87, "HSE06": 8.21, "r²SCAN with spin–orbit coupling": 7.19}, {"member": "ZrRhGa (P-62m)", "note": "In HSE06 the program warned of a possible lower state, with a gap or unpaired spins, though true metals can get that warning too. None was searched for. In r²SCAN its bands' parts of the mean Hall coefficient for equal paths nearly cancel, so unequal scattering could change even its sign. In r²SCAN its ρλ differs 2.5-fold between directions, so a polycrystal's Hall coefficient can lie far from this mean.", "r²SCAN": 0.212, "PBEsol": -1.1, "LAK": 0.97, "HSE06": 1.15, "r²SCAN with spin–orbit coupling": 0.206}, {"member": "ZrPtGa (P-62m)", "note": "In HSE06 the program warned of a possible lower state, with a gap or unpaired spins, though true metals can get that warning too. None was searched for. In r²SCAN its ρλ differs 43-fold between directions, so a polycrystal's Hall coefficient can lie far from this mean. In r²SCAN, PBEsol, LAK, HSE06 and r²SCAN with spin–orbit coupling it conducts so poorly in some direction that the Hall components with the current or the Hall voltage along it, and so their mean, may be numerically unsure.", "r²SCAN": -7.25, "PBEsol": -5.79, "LAK": -8.26, "HSE06": -8.69, "r²SCAN with spin–orbit coupling": -2.67}], "agreement": {"margin": 0.05, "all methods": {"on_each_member's_sign": {"agree": 2, "disagree": 1}, "on_each_pair's_order": {"agree": 3, "disagree": 0}}, "PBEsol against r²SCAN": {"on_each_member's_sign": {"agree": 2, "disagree": 1}, "on_each_pair's_order": {"agree": 3, "disagree": 0}, "mean_difference": 0.396, "mean_absolute_difference_as_percent_of_the_mean_size": 26.5, "mean_absolute_difference_in_changes_between_members_as_percent_of_their_mean_size": 19.6}, "LAK against r²SCAN": {"on_each_member's_sign": {"agree": 3, "disagree": 0}, "on_each_pair's_order": {"agree": 3, "disagree": 0}, "mean_difference": -0.434, "mean_absolute_difference_as_percent_of_the_mean_size": 19.6, "mean_absolute_difference_in_changes_between_members_as_percent_of_their_mean_size": 12.8}, "HSE06 against r²SCAN": {"on_each_member's_sign": {"agree": 3, "disagree": 0}, "on_each_pair's_order": {"agree": 3, "disagree": 0}, "mean_difference": 0.263, "mean_absolute_difference_as_percent_of_the_mean_size": 25.5, "mean_absolute_difference_in_changes_between_members_as_percent_of_their_mean_size": 19.3}, "r²SCAN with spin–orbit coupling against r²SCAN": {"on_each_member's_sign": {"agree": 3, "disagree": 0}, "on_each_pair's_order": {"agree": 3, "disagree": 0}, "mean_difference": 1.61, "mean_absolute_difference_as_percent_of_the_mean_size": 33.8, "mean_absolute_difference_in_changes_between_members_as_percent_of_their_mean_size": 32.4}}}, {"quantity": "the transverse magnetoresistance at 295 K, in 10 T and for a path of 10 nm, in %", "methods_and_checks": ["Plane-wave PAW DFT, on perfect crystals at zero pressure, some of which may really be disordered, or stable only at another pressure or temperature. The main method is r²SCAN. Every method takes the main one's 0 K lattice. The transport is semiclassical, and the scattering isn't calculated: all states are assumed to have equal paths. It's a mean over three axes at right angles, and has no lab check."], "members": [{"member": "ZrNiGa (P-62m)", "note": "In HSE06 the program warned of a possible lower state, with a gap or unpaired spins, though true metals can get that warning too. None was searched for.", "r²SCAN": 0.56, "PBEsol": 0.52, "LAK": 0.56, "HSE06": 0.53, "r²SCAN with spin–orbit coupling": 0.57}, {"member": "ZrRhGa (P-62m)", "note": "In HSE06 the program warned of a possible lower state, with a gap or unpaired spins, though true metals can get that warning too. None was searched for.", "r²SCAN": 1.5, "PBEsol": 1.6, "LAK": 1.3, "HSE06": 1.4, "r²SCAN with spin–orbit coupling": 1.4}, {"member": "ZrPtGa (P-62m)", "note": "In HSE06 the program warned of a possible lower state, with a gap or unpaired spins, though true metals can get that warning too. None was searched for.", "r²SCAN": 0.91, "PBEsol": 0.87, "LAK": 0.93, "HSE06": 1.2, "r²SCAN with spin–orbit coupling": 0.75}], "agreement": {"margin": 0.01, "all methods": {"on_each_member's_sign": {"agree": 3, "disagree": 0}, "on_each_pair's_order": {"agree": 3, "disagree": 0}}, "PBEsol against r²SCAN": {"on_each_member's_sign": {"agree": 3, "disagree": 0}, "on_each_pair's_order": {"agree": 3, "disagree": 0}, "mean_difference": 0.00667, "mean_absolute_difference_as_percent_of_the_mean_size": 6.1, "mean_absolute_difference_in_changes_between_members_as_percent_of_their_mean_size": 14.9}, "LAK against r²SCAN": {"on_each_member's_sign": {"agree": 3, "disagree": 0}, "on_each_pair's_order": {"agree": 3, "disagree": 0}, "mean_difference": -0.06, "mean_absolute_difference_as_percent_of_the_mean_size": 7.4, "mean_absolute_difference_in_changes_between_members_as_percent_of_their_mean_size": 23.4}, "HSE06 against r²SCAN": {"on_each_member's_sign": {"agree": 3, "disagree": 0}, "on_each_pair's_order": {"agree": 3, "disagree": 0}, "mean_difference": 0.0533, "mean_absolute_difference_as_percent_of_the_mean_size": 14.1, "mean_absolute_difference_in_changes_between_members_as_percent_of_their_mean_size": 41.5}, "r²SCAN with spin–orbit coupling against r²SCAN": {"on_each_member's_sign": {"agree": 3, "disagree": 0}, "on_each_pair's_order": {"agree": 3, "disagree": 0}, "mean_difference": -0.0833, "mean_absolute_difference_as_percent_of_the_mean_size": 9.1, "mean_absolute_difference_in_changes_between_members_as_percent_of_their_mean_size": 18.1}}}]}